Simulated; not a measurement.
{"series": "MoSSe (S–Mo–Se from the bottom) on MoSSe (Se–Mo–S from the bottom), parallel", "what_changes": "the density of added electrons", "about": "These values are gathered from the members' own records, and the series may have further members that aren't given here. A pair of members is compared in the methods that have both. The methods disagree on it if two put it in opposite orders, each by more than any stated margin, and it's otherwise too close to tell if one is within that margin. Signs are counted likewise. A percentage is null where the mean size is within the margin. Agreement between methods doesn't show that they're right.", "quantities": [{"quantity": "the potential's step in the first hollow (AbA BcB), in mV", "methods_and_checks": ["Plane-wave PAW DFT in VASP, for free-standing layers with static nuclei, each in its method's own structure. Each layer's type of structure is assumed, and it may never have been made in that form. A stacking's letters are its planes' sites from the bottom, with capitals for the anions and a space between layers. A step is the electrostatic potential in the vacuum above less that below. With carriers, r²SCAN+rVV10's steps are 38% off those measured in bilayers over one gate, and mostly too high. The atoms are held."], "members": [{"member": "−3×10¹³ electrons/cm²", "r²SCAN+rVV10": -52.7, "LDA": -90.7}, {"member": "−1×10¹³ electrons/cm²", "r²SCAN+rVV10": -61.2, "LDA": -97.6}, {"member": "−0.3×10¹³ electrons/cm²", "r²SCAN+rVV10": -64.6, "LDA": -100.1}, {"member": "0×10¹³ electrons/cm²", "r²SCAN+rVV10": -66.1, "LDA": -101.2}, {"member": "+0.3×10¹³ electrons/cm²", "r²SCAN+rVV10": -48.3, "LDA": -93.9}, {"member": "+1×10¹³ electrons/cm²", "r²SCAN+rVV10": -30.8, "LDA": -79.2}, {"member": "+3×10¹³ electrons/cm²", "LDA": -49.8}]}, {"quantity": "the energy of the bridge over the first hollow (AbA BcB), in meV per cell"}]}